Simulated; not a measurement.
{"formula": "Ba8In2Si", "space_group": "C2/m", "property": "Bader charges", "method": {"name": "r²SCAN, with Bader's analysis of the density", "program": "our DFT code", "known_error": "In our tests on over 100 crystals, our DFT code's and VASP's mean charges of an element differed by 0.01 e in the median, and by about 0.3 e at most, in perchlorates, where our DFT code's match a calculation with all the electrons."}, "notes": ["Sites are numbered by element in the order of the structure's list, and are given only where an element's atoms differ by 0.05 e or more.", "A Bader charge is not an oxidation state: in a salt it's usually smaller, and in an alloy it also counts how the atoms share the space.", "Our own script averages the atoms' charges, and gives any maximum of the density on a bond between two like atoms of a non-metal or metalloid to those atoms.", "Electrons between the atoms, as in an electride, count as an atom's unless the density has a maximum there."], "caution": "The crystal's structure or ground state is in some doubt; see the notes after the results.", "structure": {"cell": {"a": 21.23, "b": 5.98, "c": 8.246, "beta": 108.61}, "sites": [["Ba", "4i", 0.0963, 0, 0.4181], ["Ba", "4i", 0.1568, 0, 0.9484], ["Ba", "4i", 0.29, 0, 0.7036], ["Ba", "4i", 0.4757, 0, 0.2022], ["In", "4i", 0.319, 0, 0.3014], ["Si", "2a", 0, 0, 0]], "relaxed_in": "r²SCAN", "starting_structure": "a calculated one from the Alexandria database"}, "values": {"mean_charges_e": {"Ba": 0.87, "In": -2.29, "Si": -2.39}, "charges_of_unlike_sites_e": {"Ba1": 0.78, "Ba2": 0.97, "Ba3": 0.83, "Ba4": 0.9}, "mean_basin_volumes_Å3": {"Ba": 38.6, "In": 65.1, "Si": 56.9}}, "ground_state": {"method": "r²SCAN", "program": "our DFT code", "energy_above_hull_meV_per_atom": 30, "magnetic_order": "ferromagnetic", "kind_of_order_is_decided_in_this_method": false}, "notes_on_the_results": {"notes": ["The remaining notes are on the crystal's structure and ground state.", "The magnetic order is undecided, since a rougher run with opposed spins, which are slight within the atomic spheres, ended near or below parallel spins and wasn't followed up. DFT often gives a metal weak moments that the real one lacks, so this one's may not be real."]}, "run_times": {"this_property": ["Our DFT code, r²SCAN single point with Bader charges, 2 runs (11 atoms, 240 k-points, spin-polarised): 64 s to 4.7 min each on 16 vCPUs (AMD EPYC)."]}}